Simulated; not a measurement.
{"formula": "Ti5Ta2Nb5", "space_group": "C2/m", "property": "Bader charges", "method": {"name": "r²SCAN, with Bader's analysis of the density", "program": "our DFT code", "known_error": "In our tests on over 100 crystals, our DFT code's and VASP's mean charges of an element differed by 0.01 e in the median, and by about 0.3 e at most, in perchlorates, where our DFT code's match a calculation with all the electrons."}, "notes": ["Sites are numbered by element in the order of the structure's list, and are given only where an element's atoms differ by 0.05 e or more.", "A Bader charge is not an oxidation state: in a salt it's usually smaller, and in an alloy it also counts how the atoms share the space.", "Our own script averages the atoms' charges, and gives any maximum of the density on a bond between two like atoms of a non-metal or metalloid to those atoms.", "Electrons between the atoms, as in an electride, count as an atom's unless the density has a maximum there.", "The values leave out spin–orbit coupling.", "The remaining notes are on the crystal's structure and ground state.", "r²SCAN can give a metal moments that are too large, or that the real one lacks, and can choose the wrong order."], "caution": "The crystal's structure or ground state is in some doubt; see the notes after the results.", "values": {"mean_charges_e": {"Ti": 0.84, "Ta": -0.63, "Nb": -0.59}, "charges_of_unlike_sites_e": {"Ti1": 0.95, "Ti2": 0.89, "Ti3": 0.73, "Nb1": -0.9, "Nb2": -0.48, "Nb3": -0.53}, "mean_basin_volumes_Å3": {"Ti": 12.7, "Ta": 21.4, "Nb": 21.2}}, "structure": {"cell": {"a": 9.864, "b": 4.61, "c": 9.977, "beta": 110.65}, "sites": [["Ti", "2a", 0, 0, 0], ["Ti", "4i", 0.0841, 0, 0.7561], ["Ti", "4i", 0.1637, 0, 0.5046], ["Ta", "4i", 0.3344, 0, 0.0089], ["Nb", "2d", 0, 0.5, 0.5], ["Nb", "4i", 0.2497, 0, 0.2556], ["Nb", "4i", 0.411, 0, 0.7528]], "relaxed_in": "r²SCAN", "starting_structure": "a calculated one from the Alexandria database"}, "ground_state": {"method": "r²SCAN", "program": "our DFT code", "energy_above_hull_meV_per_atom": 44, "magnetic_order": "antiferromagnetic", "kind_of_order_is_decided_in_this_method": false}, "notes_on_the_results": {"notes": ["The remaining notes are on the crystal's structure and ground state.", "The magnetic order is undecided, since the lowest states are too close to rank with confidence."]}, "run_times": {"this_property": ["Our DFT code, r²SCAN single point with Bader charges (24 atoms, 256 k-points, spin-polarised): 2.7 min on 16 vCPUs (AMD EPYC)."]}}